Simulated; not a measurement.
{"formula": "CaAl4O7", "space_group": "C2/c", "property": "point defect", "of": {"defect": "F on O's site", "site": ["O", "8f", 0.1185, 0.2549, 0.6489]}, "method": {"name": "r²SCAN supercell at one k-point, searched from several starting structures in PBEsol, corrected for its size, and set against HSE06's band edges", "program": "VASP 6.6.1, with our DFT code for the band edges and the permittivity, and pydefect 0.10.1 for the correction", "known_error": "Twenty donors' levels were 0.15 eV from measured ones on average, but the seven deeper than 0.1 eV were 0.4 off and the worst 1.4; formation energies were 0.5 eV off for Schottky and Frenkel pairs, nearly all in halides, and a like calculation of neutral oxygen vacancies was 0.8 eV off."}, "notes": ["The remaining notes are on the crystal's structure and ground state.", "The gap in r²SCAN is typically 20 to 30% too narrow, by our tests."], "caution": "Some of these results are doubtful; see the notes after them.", "structure": {"cell": {"a": 12.855, "b": 8.876, "c": 5.449, "beta": 106.51}, "sites": [["Ca", "4e", 0, 0.1937, 0.25], ["Al", "8f", 0.1204, 0.4405, 0.7442], ["Al", "8f", 0.1632, 0.0861, 0.8038], ["O", "4e", 0, 0.4681, 0.25], ["O", "8f", 0.1152, 0.0532, 0.0689], ["O", "8f", 0.1185, 0.2549, 0.6489], ["O", "8f", 0.1929, 0.4436, 0.0808]], "relaxed_in": "r²SCAN", "starting_structure": "a measured one from the Crystallography Open Database"}, "values": {"host_band_gap_eV": 5.83, "stable_charges": null, "transition_levels": [{"charges": "+1/0", "above_valence_band_eV": null, "below_conduction_band_eV": null}, {"charges": "0/-1", "above_valence_band_eV": null, "below_conduction_band_eV": null}], "formation_energy_with_fermi_level_at_valence_band_top_eV": {"+1": -2.78, "0": null, "-1": 7.15}, "formation_energy_with_fermi_level_in_mid_gap_eV": 0.13, "growth_for_these_energies": {"favours_the_defect": "most", "chemical_potentials_from_elements_at_0_K_eV": {"F": -5.75, "O": -5.51}, "in_equilibrium_with": ["elemental Al", "solid Al₂O₃ from the Materials Project", "solid CaF₂ from the Materials Project"]}, "unpaired_electrons": {"+1": 0, "0": 1, "-1": 0}}, "ground_state": {"method": "r²SCAN", "program": "our DFT code", "energy_above_hull_meV_per_atom": 3, "magnetic_order": "none"}, "notes_on_the_results": {"notes": ["Charges from +1 to −1 were calculated, in a supercell of 96 atoms whose images lie 10.4 Å apart. There, at one mean-value k-point, away from Γ, VASP relaxed twelve defect structures with PBEsol, and then, with r²SCAN, the best at each charge that the defect held. A relaxation stops, often at its first step in the second functional, once it is predicted to gain under 4 meV more in the first or 8 meV in the second, and that gain is counted. One that runs out of steps may have up to 50 meV left. The size correction (after Kumagai and Oba) uses a static permittivity of 6.2 to 13.5 by axis. Of three sites it is on the one that is lowest at a charge of +1, by 0.07 and 0.10 eV in PBEsol. Its other charges were started only there, and on another site its levels may differ. Of the four sites that O has, only three were calculated.", "Aligned by the mean electrostatic potential, HSE06's valence-band top lies 0.83 eV below r²SCAN's, and its conduction-band bottom 0.22 eV above r²SCAN's, whose gap is 4.78 eV with the supercell's settings. Unless it is said below, a deep level stays put while those edges move, so its depth changes by that edge's shift.", "The charges' crossing (+1/−1) lies 4.97 eV above the valence-band top.", "At a charge of +1, it has 2 Al at 1.83 Å and 1 Ca at 2.54 Å, where O had 2 Al at 1.73 Å and 1 Ca at 2.34 Å. At a charge of −1, it has 1 Al at 1.91 Å and 1 Ca at 2.42 Å, where O had 2 Al at 1.73 Å and 1 Ca at 2.34 Å (of which 1 Al is now 2.85 Å away), and lies 1.6 Å off the site. At a charge of 0 the defect has the localised electron. 28% of its orbital is on one Al, with 17% on one F and 20% in all on two O nearby. The Al's 3 bonds to O, of 1.72 to 1.74 Å, lengthen by 0.06 Å, and its bond to F, of 1.82 Å, lengthens by 0.20 Å. The Al moves 0.36 Å relative to those neighbours.", "These energies put the crystal 3 meV per atom above its competing phases of other formulas, which is within the functional's error, so it is taken as level with them, which narrows the chemical potentials' range or fixes them.", "The following capture's numbers are only for information, and aren't settled, since the energy of one of its two charges isn't. At a charge of 0 the defect can capture a hole from the valence-band top, which frees 4.77 eV. The atoms then move, by 5.2 amu^½ Å in mass-weighted distance, and give 2.61 eV to phonons, so the emission peaks at 2.16 eV. Of that relaxation, 0.47 eV is the correction for the cell's size, mostly for the ions' polarisation beyond it. The motion and its forces are only those within the cell. By the forces that set off that motion, the phonons' mean energy is 53 meV, and so the Huang–Rhys factor is 49. That makes the band 0.87 eV wide at half its height in the cold, and 1.00 eV at 300 K. The two states' parabolas cross 0.45 eV up, which is the classical barrier to capture without light. Any error in HSE06's gap passes into these energies.", "At a charge of 0 the electron is loosely trapped. In our tests such ones came out up to 1.1 eV deeper than in HSE06, so that charge's energy and levels aren't settled.", "These numbers aren't settled, and are only for information. The charges that came out stable are +1, 0 and −1. With the Fermi level at the valence-band top, the formation energy came out at 1.98 eV at a charge of 0. A localised carrier's energy is from an orbital of the distorted cell without it, and moves with its band edge from r²SCAN to HSE06. Counted from the valence-band top, the runs put the level (+1/0) at 4.77 eV and the level (0/−1) at 5.17 eV.", "F₂ and O₂ are taken as no richer than at 1000 K and 1 bar, and all else is at 0 K. With the Fermi level less than 2.78 eV above the valence-band top its energy is below zero, so it would form until it had pushed the Fermi level back.", "Only the nearest neighbours are listed, so longer bonds may be left out. HSE06 often makes so wide a gap too narrow, by a few tenths of an eV or, in the widest, by over 2 eV, so levels may lie further from one edge or both than is given, and one just inside the true gap may be missed. The edges' error also passes into the formation energies of charged states, and of those with a shallow or localised carrier."]}, "run_times": {"this_property": ["Our DFT code, r²SCAN single point (24 atoms, 36 k-points): 13 s on 4 vCPUs (AMD EPYC).", "Our DFT code, HSE06 single point (24 atoms, 30 k-points): 58 s on 16 vCPUs (AMD EPYC).", "Our DFT code, r²SCAN single point with band energies (24 atoms, 60 k-points, bands at 4 k-points): 16 s on 4 vCPUs (AMD EPYC).", "Our DFT code, r²SCAN DFPT Γ-point phonons, permittivity and Born charges with their ground state (24 atoms, 36 k-points, further k-points of its own for the field's response): 36 s on 16 vCPUs (AMD EPYC).", "pydefect, finite-size charge corrections, 14 runs: 2 to 5 s each on 4 vCPUs (AMD EPYC), summing to 42 s.", "Its runs, timed or not, include those on the perfect crystal, and any on an element, but not those behind its hull of competing phases."]}}